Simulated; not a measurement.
{"formula": "BaBiO3", "space_group": "C2/m", "property": "Seebeck coefficient against doping and temperature", "of": {"carriers": "electrons"}, "method": {"name": "Boltzmann equation at a constant relaxation time, on HSE06's bands with spin–orbit coupling, as our own script fitted them to its levels and r²SCAN's", "program": "The DFT code and BoltzTraP2 26.3.1", "known_error": "In our tests on 16 doped crystals with gaps under 1 eV in r²SCAN, it missed 66 measured coefficients by 20 μV/K in the median, and nine in ten by under 70."}, "notes": ["BoltzTraP2 interpolated the bands from 639 k-points that symmetry leaves distinct, and misses further points near the edges by about 1 meV.", "Each mass is that of one parabolic band with as many electrons and the same conductivity or Seebeck coefficient. Those are of the electrons alone, and count the undoped crystal's own among them.", "The values without an axis are for grains of all orientations side by side. In so low a symmetry the axes are the conductivity's principal ones, which are found anew at each doping and temperature.", "While one sign of carrier conducts, the coefficient depends on how the relaxation time changes with energy, and not on its length. The second set of values has scattering in proportion to the density of states, which in doped crystals missed measurements by more, nearly always falling short, and sometimes had the wrong sign.", "Doping only moves the Fermi level in the static crystal's bands, which is crude at 10²¹ per cm³. Phonon drag and polarons are left out, and whether the crystal can be so doped or so heated isn't calculated."], "caution": "Some of these results are doubtful; see the notes after them.", "structure": {"cell": {"a": 10.641, "b": 6.15, "c": 6.207, "beta": 125.33}, "sites": [["Ba", "4i", 0.2489, 0, 0.7425], ["Bi", "2a", 0, 0, 0], ["Bi", "2d", 0, 0.5, 0.5], ["O", "4i", 0.2606, 0, 0.1886], ["O", "8j", 0.0396, 0.2577, 0.3011]], "relaxed_in": "r²SCAN", "starting_structure": "a measured one from the Crystallography Open Database"}, "values": {"net_doping_per_cm3": [1e+18, 1e+19, 1e+20, 1e+21], "seebeck_coefficient_microvolt_per_K": {"300 K": [-351, -177, -67, null], "600 K": [-435, -279, -130, null], "900 K": [-177, -311, -181, null]}, "seebeck_coefficient_with_scattering_by_density_of_states_microvolt_per_K": {"300 K": [-271, -108, -19, null], "600 K": [-374, -195, -57, null], "900 K": [-314, -246, -95, null]}, "seebeck_coefficient_by_axis_microvolt_per_K": {"best conducting": {"300 K": [-341, -168, -62, null], "600 K": [-428, -269, -122, null], "900 K": [-186, -302, -171, null]}, "second": {"300 K": [-367, -189, -68, null], "600 K": [-457, -288, -132, null], "900 K": [-98, -326, -183, null]}, "third": {"300 K": [-354, -179, -73, null], "600 K": [-423, -288, -142, null], "900 K": [-248, -308, -194, null]}}, "conductivity_over_relaxation_time_1e18_per_ohm_m_s": {"300 K": [0.12, 1.1, 10, null], "600 K": [0.12, 1.1, 10, null], "900 K": [0.48, 1.1, 9.8, null]}, "conductivity_over_relaxation_time_by_axis_1e18_per_ohm_m_s": {"best conducting": {"300 K": [0.17, 1.6, 14, null], "600 K": [0.16, 1.5, 13, null], "900 K": [0.61, 1.5, 12, null]}, "second": {"300 K": [0.091, 0.95, 9.6, null], "600 K": [0.1, 0.96, 9.4, null], "900 K": [0.43, 1.0, 9.1, null]}, "third": {"300 K": [0.085, 0.84, 8.1, null], "600 K": [0.091, 0.83, 8.2, null], "900 K": [0.4, 0.93, 8.3, null]}}, "undoped_seebeck_coefficient_microvolt_per_K": {"600 K": -171, "900 K": -119}, "undoped_seebeck_coefficient_with_scattering_by_density_of_states_microvolt_per_K": {"600 K": -471, "900 K": -317}, "undoped_seebeck_coefficient_by_axis_microvolt_per_K": {"best conducting": {"600 K": -192, "900 K": -132}, "second": {"600 K": -10, "900 K": -29}, "third": {"600 K": -330, "900 K": -204}}, "undoped_conductivity_over_relaxation_time_1e18_per_ohm_m_s": {"600 K": 0.038, "900 K": 0.44}, "undoped_conductivity_over_relaxation_time_by_axis_1e18_per_ohm_m_s": {"best conducting": {"600 K": 0.05, "900 K": 0.56}, "second": {"600 K": 0.034, "900 K": 0.41}, "third": {"600 K": 0.028, "900 K": 0.36}}, "undoped_carriers_of_each_sign_per_cm3": {"600 K": 2.4e+17, "900 K": 3e+18}, "fermi_level_above_the_conduction_band_bottom_eV": {"300 K": [-0.03, 0.04, 0.2, null], "600 K": [-0.13, -0.01, 0.18, null], "900 K": [-0.17, -0.08, 0.14, null]}, "conductivity_mass_in_electron_masses": {"300 K": [0.24, 0.25, 0.27, null], "600 K": [0.26, 0.26, 0.28, null], "900 K": [0.27, 0.27, 0.29, null]}, "seebeck_mass_in_electron_masses": {"300 K": [0.33, 0.36, 0.49, null], "600 K": [0.42, 0.43, 0.54, null], "900 K": [0.5, 0.51, 0.58, null]}, "highest_power_factor_over_relaxation_time_1e10_W_per_m_K2_s": {"300 K": 6.0, "600 K": 21, "900 K": 40}, "doping_at_that_power_factor_per_cm3": {"300 K": 3e+20, "600 K": 3e+20, "900 K": 4e+20}, "seebeck_coefficient_at_that_power_factor_microvolt_per_K": {"300 K": -50, "600 K": -85, "900 K": -110}, "with_a_coefficient_of_at_least_100_microvolt_per_K": {"highest_power_factor_over_relaxation_time_1e10_W_per_m_K2_s": {"300 K": 4.2, "600 K": 20}, "doping_at_that_power_factor_per_cm3": {"300 K": 4e+19, "600 K": 2e+20}, "seebeck_coefficient_at_that_power_factor_microvolt_per_K": {"300 K": -101, "600 K": -102}}, "gap_of_these_bands_eV": 0.59}, "ground_state": {"method": "r²SCAN", "program": "dft", "energy_above_hull_meV_per_atom": 0, "magnetic_order": "none"}, "notes_on_the_results": {"notes": ["The bands are r²SCAN's, corrected by a fit to HSE06's own levels at 51 k-points. Near the edges the fit misses a point that is left out of it by about 2 meV, on average.", "The bands have a gap of 0.59 eV, against a gap of 0.22 eV in r²SCAN with spin–orbit coupling.", "Within 0.3 eV of their bottom, the conduction bands have minima at the zone-boundary point k = (0, 0, 0.5) (one valley), at the zone-boundary point k = (1, 0, −0.5) (one valley, 0.05 eV higher) and at the zone-boundary point k = (0.5, 0.5, 0) (2 valleys, 0.22 eV higher). Here k is in the reciprocal axes of the conventional cell. Valleys with a barrier of under 15 meV between them count as one.", "The undoped crystal's own electrons and holes change the coefficient by 10 μV/K or more up to 10¹⁸ per cm³ at 600 K and up to 10¹⁹ at 900 K, and the second set's often at heavier doping and lower temperature too. Those values hang on the gap, and on giving electrons and holes the same relaxation time.", "The undoped values hang on the gap, and the coefficient above all on the assumption that electrons and holes have the same relaxation time. At 300 K the gap is too wide for the sums to give them.", "A null Seebeck coefficient at one doping is where the Fermi level would lie over 0.5 eV beyond the gap, which wasn't calculated.", "The highest power factor is sought among the dopings of 10¹⁷ to 10²¹ per cm³ that give the coefficient the carriers' own sign, and leave the Fermi level within 0.5 eV of the gap. At 300 and 600 K its coefficient is under 100 μV/K in size, so the carriers' own conduction of heat would leave a poor thermoelectric.", "The remaining notes are on the crystal's structure and ground state.", "In r²SCAN, a gap as narrow as this crystal's is often half the real one, or less."]}, "run_times": {"this_property": ["r²SCAN+SOC single point with band energies, 10 runs (10 atoms, 5×5×5 k-mesh): from 13 s (bands at 10 k-points) to 96 s (bands at 147 k-points) on 16 vCPUs (AMD EPYC), summing to 7.2 min.", "Gaussian-process model of a hybrid's correction to the bands, 3 runs: 1 s each on 4 vCPUs (Intel Xeon), summing to 3 s.", "HSE06+SOC single point with band energies, 2 runs (10 atoms, 3×3×3 k-mesh, light settings): 6.5 min (bands at 18 k-points) and 8.7 min (bands at 23 k-points) on 16 vCPUs (AMD EPYC).", "BoltzTraP2, band interpolation and Boltzmann transport (10 atoms, 2 bands, 639 irreducible k-points): 24 s on 4 vCPUs (Intel Xeon).", "BoltzTraP2, band interpolation and search for valleys (10 atoms, 2 bands, 639 irreducible k-points): 22 s on 4 vCPUs (Intel Xeon).", "Together these used 6.0 vCPU-hours."]}}